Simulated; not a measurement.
{"formula": "LaMnAl4", "space_group": "Pmma", "property": "magnetic moments under pressure", "method": {"name": "r²SCAN, from cells of slightly less and more volume with the shape and atoms relaxed, at 0 K", "program": "dft", "known_error": "In our tests of r²SCAN on three strongly magnetic metals, the net moment's fall with pressure was within 12% of the measured one in two of them, but three times too small in YFe₂, and in 29 crystals whose d ln m/d ln V was 1 or more, another meta-GGA found no magnetic order in half, and typically differed by a factor of two in the rest."}, "notes": ["The remaining notes are on the crystal's structure and ground state.", "r²SCAN can give a metal moments that are too large, or that the real one lacks, and can choose the wrong order."], "structure": {"cell": {"a": 7.817, "b": 4.123, "c": 7.034}, "sites": [["La", "2e", 0.25, 0, 0.3811], ["Mn", "2e", 0.25, 0, 0.8015], ["Al", "2a", 0, 0, 0], ["Al", "2f", 0.25, 0.5, 0.0401], ["Al", "4j", 0.0639, 0.5, 0.7041]], "relaxed_in": "r²SCAN", "starting_structure": "a calculated one from the Alexandria database"}, "values": {"log_moment_slope_with_log_volume": 1.67, "hydrostatic_bulk_modulus_GPa": 72.7}, "ground_state": {"method": "r²SCAN", "program": "dft", "energy_above_hull_meV_per_atom": 63, "magnetic_order": "antiferromagnetic"}, "notes_on_the_results": {"notes": ["With 2% less and more volume (steps of 0.02 in ln V), and the shape and atoms relaxed, in the same magnetic order, the pressure changes by +1.52 and −1.39 GPa, which is a bulk modulus of 72.7 GPa. Each 1% of volume changes a by 0.31%, b by 0.29% and c by 0.40%.", "The integral of the spin density's size, which is 0.55 μB per atom, changes by −3.34% when squeezed and by +3.33% when stretched, so d ln m/d ln V is 1.67."]}, "run_times": {"this_property": ["r²SCAN relaxation in a fixed cell, 6 runs (12 atoms, 400 k-points, spin-polarised): from 32 s (2 steps) to 71 s (4 steps) on 16 vCPUs (AMD EPYC), summing to 5.3 min."]}}